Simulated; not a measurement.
{"formula": "CoTiI6", "space_group": "C2/m", "property": "orbital make-up of the electronic states", "method": {"name": "r²SCAN+U+rVV10 (U = 2.3 eV on Co and 1.4 eV on Ti), with Löwdin's projections of the states", "program": "our DFT code", "known_error": "In our tests on eleven compounds of Cr to Ni, VASP's U, which acts on other orbitals than our DFT code's, gave the d states 1 to 9 points more of the valence edge, in one made the lowest empty state another band's, and moved the d states' centre up by up to 0.4 eV and the anion's p down by up to 0.6 in the five where those were compared, while another choice of orbitals often changes a share by 10 to 60% of itself."}, "notes": ["Our DFT code projects the states on free atoms' orbitals, made orthogonal by Löwdin's method, and our own script averages over energy, so counts and shares are approximate.", "A shell's centre is the mean energy of the middle 80% of its filled states, over all its element's atoms, and its marks are the means around their 10% and 90% points. Its count includes its share of the bonds, so a formally empty shell has one too.", "Energies are from the valence-band top, and states are counted down to −12 eV, or −17 for Ti 3d and I 5p. A shell may have gaps between its marks, so its centre is a mean and needn't be a level. Weight in a distant band can pull a mark far out, and the centre too.", "The U lowers the filled states of the shell that it acts on and raises the empty ones, so these figures depend on its size.", "The shares of the highest filled and the lowest empty state are means over any states that are degenerate with them. Those within 0.3 eV can differ, since a flatter band nearby can outweigh that state.", "The rest of the states lies in shells that aren't named, such as most elements' outer s, or in no orbital, as between the atoms. Most metals' empty p shells aren't projected on, so their neighbours' counts and shares take in part of that weight.", "These states are calculated without spin–orbit coupling, which would split I 5p.", "The remaining notes are on the crystal's structure and ground state.", "In our tests on five chlorides and bromides, the gap in r²SCAN with a U was up to 1.5 eV too narrow.", "With spin–orbit coupling a gap in r²SCAN+U+rVV10 is usually too narrow, so it needn't be nearer the real one than the gap without.", "r²SCAN+U+rVV10 can choose the wrong magnetic order, or give one to a crystal that really has none."], "caution": "The crystal's structure or ground state is in some doubt; see the notes after the results.", "structure": {"cell": {"a": 7.05, "b": 12.239, "c": 6.599, "beta": 89.56}, "sites": [["Co", "2a", 0, 0, 0], ["Ti", "2c", 0, 0, 0.5], ["I", "4i", 0.3174, 0, 0.2553], ["I", "8j", 0.1555, 0.1581, 0.7464]], "relaxed_in": "r²SCAN+U+rVV10 (U = 2.3 eV on Co and 1.4 eV on Ti)", "starting_structure": "a calculated one from the Alexandria database"}, "values": {"filled_shells": {"Co 3d": {"electrons_per_atom": 7.4, "centre_eV": -4.08, "lower_mark_eV": -5.5, "upper_mark_eV": -1.6}, "Ti 3d": {"electrons_per_atom": 2.6, "centre_eV": -2.54, "lower_mark_eV": null, "upper_mark_eV": -1.2}, "I 5p": {"electrons_per_atom": 5.3, "centre_eV": -1.99, "lower_mark_eV": -3.8, "upper_mark_eV": -0.5}}, "shares_within_0.3_eV_of_the_valence_band_top_percent": {"I 5p": 98, "Co 3d": 1, "Ti 3d": 1, "the rest": 1}, "shares_within_0.3_eV_of_the_conduction_band_bottom_percent": {"Ti 3d": 82, "I 5p": 14, "Co 3d": 3, "the rest": 1}, "shares_of_the_highest_filled_state_percent": {"I 5p": 100}, "shares_of_the_lowest_empty_state_percent": {"Ti 3d": 86, "I 5p": 7, "Co 3d": 5, "the rest": 2}}, "ground_state": {"method": "r²SCAN+U+rVV10", "program": "our DFT code", "energy_above_hull_meV_per_atom": 25, "magnetic_order": "antiferromagnetic"}, "notes_on_the_results": {"notes": ["Part of Ti 3d lies far down, among the s bands, which pull its lower mark down to −5.7 eV, so that isn't given as a value.", "The remaining notes are on the crystal's structure and ground state.", "The crystal's structure is within 0.1 Å of space group P-31m.", "The electrons with a U may settle in several states, and this is the lowest that a search found in this cell.", "The ground state's band edges weren't searched for again with spin–orbit coupling, so its gap with that may be too wide."]}, "run_times": {"this_property": ["Our DFT code, r²SCAN+U+rVV10 single point with density of states (16 atoms, 48 k-points, 405-point k-mesh for the density of states, spin-polarised): 2.1 min on 16 vCPUs (Intel Xeon)."]}}